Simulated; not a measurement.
{"formula": "TmAsSe", "space_group": "Pnma", "property": "plasma frequency and Fermi velocity", "method": {"name": "r²SCAN", "program": "Our DFT code and BoltzTraP2 26.3.1", "known_error": "In our tests on 28 metals, its plasma frequencies missed the measured ones by 13% in the median and were mostly too high, most of all in the magnets Fe and FeSn, at 1.7 and 2.6 times the measured."}, "notes": ["The remaining notes are on the crystal's structure and ground state.", "Tm is calculated as trivalent, with its 4f electrons held in the core, so their moment and levels are left out. Its PAW file is pslibrary's, regenerated with an added f projector that was set by agreement with VASP.", "Tm's empty 4f level may really lie below the conduction band, and narrow the gap."], "caution": "Some of these results are doubtful; see the notes after them.", "values": {"plasma_frequency_eV": null, "rms_fermi_velocity_1e5_m_per_s": null, "resistivity_times_mean_free_path_1e-16_ohm_m2": null}, "structure": {"cell": {"a": 17.257, "b": 3.85, "c": 3.88}, "sites": [["Tm", "4c", 0.1397, 0.25, 0.2358], ["As", "4c", 0.0015, 0.25, 0.7168], ["Se", "4c", 0.3124, 0.25, 0.2381]], "relaxed_in": "r²SCAN", "starting_structure": "a calculated one from the Materials Project"}, "ground_state": {"method": "r²SCAN", "program": "our DFT code", "energy_above_hull_meV_per_atom": 0, "magnetic_order_without_4f_moments": "none"}, "notes_on_the_results": {"notes": ["The sums over the Fermi surface are at 300 K, without spin–orbit coupling. The plasma frequency is Drude's, unscreened. All electrons are taken to have one mean free path λ, which isn't calculated. Correlations that make electrons heavier are left out. The figures below failed a check, so they are only a guide, and aren't given as values.", "The plasma frequency is 0.78 eV along b, 0.50 along c and 0.14 along a, with a root mean square of 0.54. The root-mean-square velocity is 5.19 × 10⁵ m/s. On their own k-mesh, these sums have 0.009 states per eV and atom at the Fermi level.", "The resistivity times λ is 527 × 10⁻¹⁶ Ω m² along b, 1000 along c and 11000 along a, with a harmonic mean of 1000. A product of over 999 isn't given as a value, since it is only rough, and the k-mesh's noise can make it far too low.", "With under 0.02 states per eV and atom at the Fermi level the sums are unsure, since the k-meshes may miss or misjudge such small pockets of carriers. The valence and conduction bands overlap by next to nothing, if at all, so the number of carriers depends strongly on the temperature.", "These figures aren't settled: between the two densest k-meshes that were used, the lowest, the middle and the highest plasma frequency differ by 0.01, 0.02 and 0.08 eV, and their root mean square by 9%.", "A plasma frequency under 0.2 eV may be mostly the k-mesh's noise.", "These figures fail our check of the slopes at some points, where the interpolated ones are about 11% too shallow.", "The remaining notes are on the crystal's structure and ground state.", "The ground state's bands, in r²SCAN, touch or overlap only slightly, and that functional can close a real gap."]}, "run_times": {"this_property": ["Our DFT code, r²SCAN single point with band energies, 26 runs (12 atoms, 80 k-points): from 12 s (bands at 70 k-points) to 71 s (bands at 1,296 k-points) on 16 vCPUs (AMD EPYC), summing to 19 min.", "BoltzTraP2, band interpolation and Boltzmann transport, 5 runs (12 atoms): from 4 s (7 bands, 70 irreducible k-points) to 46 s (7 bands, 2,592 irreducible k-points) on 4 vCPUs (AMD EPYC), summing to 68 s.", "BoltzTraP2, band interpolation and Boltzmann transport, 2 runs (12 atoms, 7 bands): 2.5 min (6,900 irreducible k-points) and 13 min (14,176 irreducible k-points) on 32 vCPUs (Intel Xeon).", "Together these used 13 vCPU-hours."]}}